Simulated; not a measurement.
{"formula": "BaSr4Ti5O15", "space_group": "P4/mmm", "property": "electric field gradients and quadrupole couplings", "method": {"name": "r²SCAN", "program": "dft", "known_error": "In our tests on 74 crystals, 83 quadrupole couplings of various elements lay typically 10% from the measured ones, and within 25% four times in five, though small ones can be far off."}, "notes": ["The gradients are for atoms at rest. Vzz is the tensor's principal value of largest size. A coupling is the size of eQVzz/h, for the isotope's tabulated quadrupole moment Q (Stone, IAEA, INDC(NDS)-0833, 2021). A site's number counts its element's sites in the structure's order.", "The remaining notes are on the crystal's structure and ground state.", "The gap in r²SCAN is typically 20 to 30% too narrow, by our tests."], "structure": {"cell": {"a": 3.925, "c": 19.623}, "sites": [["Ba", "1a", 0, 0, 0], ["Sr", "2g", 0, 0, 0.2023], ["Sr", "2g", 0, 0, 0.4007], ["Ti", "1d", 0.5, 0.5, 0.5], ["Ti", "2h", 0.5, 0.5, 0.1033], ["Ti", "2h", 0.5, 0.5, 0.3015], ["O", "1c", 0.5, 0.5, 0], ["O", "2e", 0, 0.5, 0.5], ["O", "2h", 0.5, 0.5, 0.2022], ["O", "2h", 0.5, 0.5, 0.4007], ["O", "4i", 0, 0.5, 0.1046], ["O", "4i", 0, 0.5, 0.3015]], "relaxed_in": "r²SCAN", "starting_structure": "a calculated one from the Materials Project"}, "values": {"sites": {"Ba": {"Vzz_1e21_V_per_m2": 1.37, "asymmetry": 0.0, "isotope": "137Ba", "quadrupole_coupling_size_MHz": 7.81, "highest_NQR_line_MHz": 3.91}, "Sr1": {"Vzz_1e21_V_per_m2": -0.22, "asymmetry": 0.0, "isotope": "87Sr", "quadrupole_coupling_size_MHz": 1.62, "highest_NQR_line_MHz": 0.269}, "Sr2": {"Vzz_1e21_V_per_m2": -0.112, "asymmetry": 0.0, "isotope": "87Sr", "quadrupole_coupling_size_MHz": 0.824, "highest_NQR_line_MHz": 0.137}, "Ti1": {"Vzz_1e21_V_per_m2": -0.72, "asymmetry": 0.0, "Vzz_axis": "along c (towards a neighbouring O)", "isotope": "49Ti", "quadrupole_coupling_size_MHz": 4.28, "highest_NQR_line_MHz": 0.916}, "Ti2": {"Vzz_1e21_V_per_m2": 0.9, "asymmetry": 0.0, "Vzz_axis": "along c (towards a neighbouring O)", "isotope": "49Ti", "quadrupole_coupling_size_MHz": 5.37, "highest_NQR_line_MHz": 1.15}, "Ti3": {"Vzz_1e21_V_per_m2": -0.64, "asymmetry": 0.0, "Vzz_axis": "along c (towards a neighbouring O)", "isotope": "49Ti", "quadrupole_coupling_size_MHz": 3.8, "highest_NQR_line_MHz": 0.814}, "O1": {"Vzz_1e21_V_per_m2": 2.85, "asymmetry": 0.0, "isotope": "17O", "quadrupole_coupling_size_MHz": 1.77, "highest_NQR_line_MHz": 0.53}, "O2": {"Vzz_1e21_V_per_m2": 1.78, "asymmetry": 0.13, "isotope": "17O", "quadrupole_coupling_size_MHz": 1.1, "highest_NQR_line_MHz": 0.329}, "O3": {"Vzz_1e21_V_per_m2": 1.86, "asymmetry": 0.0, "isotope": "17O", "quadrupole_coupling_size_MHz": 1.15, "highest_NQR_line_MHz": 0.345}, "O4": {"Vzz_1e21_V_per_m2": 1.5, "asymmetry": 0.0, "isotope": "17O", "quadrupole_coupling_size_MHz": 0.928, "highest_NQR_line_MHz": 0.278}, "O5": {"Vzz_1e21_V_per_m2": 2.0, "asymmetry": 0.17, "isotope": "17O", "quadrupole_coupling_size_MHz": 1.24, "highest_NQR_line_MHz": 0.369}, "O6": {"Vzz_1e21_V_per_m2": 1.79, "asymmetry": 0.13, "isotope": "17O", "quadrupole_coupling_size_MHz": 1.11, "highest_NQR_line_MHz": 0.332}}}, "ground_state": {"method": "r²SCAN", "program": "dft", "energy_above_hull_meV_per_atom": 3, "magnetic_order": "none"}, "run_times": {"this_property": ["r²SCAN single point with electric field gradients (25 atoms, 128 k-points): 25 s on 4 vCPUs (AMD EPYC)."]}}